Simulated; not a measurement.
{"formula": "La3LuSe6", "space_group": "Pnnm", "property": "the band gap in LAK, TASK, mTASK or HLE17, semilocal stand-ins for a hybrid", "method": {"name": "a meta-GGA made for gaps, starting from the crystal as relaxed in r²SCAN+rVV10", "program": "VASP 6.6.1", "settings": {"functional": "HLE17"}, "in_general": "Each meta-GGA is self-consistent on the ground state's structure and magnetic order, without spin–orbit coupling. Against measured gaps, our mean signed errors for s–p semiconductors and for insulators over 4.5 eV were: TASK +0.1 and −0.5 eV, mTASK +0.4 and +0.5, LAK −0.2 and −2.4, HLE17 −0.3 and −1.7, and r²SCAN −0.6 and −2.5. All were low for oxides with empty d shells, and TASK averaged −0.7 in oxides and fluorides. VASP gives the levels, and our own scripts find the band edges. Any check in GPAW calls Libxc through a wrapper of our own for LAK and HLE17, and makes some of its PAW files afresh."}, "values": {"band_gap_in_HLE17_in_eV": null, "excess_of_the_least_direct_gap_over_the_band_gap_in_HLE17_in_eV": null}, "structure": {"cell": {"a": 14.684, "b": 17.66, "c": 4.166}, "sites": [["La", "4g", 0.2483, 0.1003, 0], ["La", "4g", 0.3191, 0.8492, 0], ["La", "4g", 0.4512, 0.2817, 0], ["Lu", "2a", 0, 0, 0], ["Lu", "2c", 0, 0.5, 0], ["Se", "4g", 0.1039, 0.2458, 0], ["Se", "4g", 0.1248, 0.89, 0], ["Se", "4g", 0.1865, 0.71, 0], ["Se", "4g", 0.187, 0.4772, 0], ["Se", "4g", 0.4091, 0.5774, 0], ["Se", "4g", 0.4767, 0.1046, 0]], "relaxed_in": "r²SCAN+rVV10", "starting_structure": "a measured one from the Crystallography Open Database"}, "notes_on_the_results": {"notes": ["Band gap in HLE17, by VASP, on the structure that r²SCAN+rVV10 gave: not settled, since the electrons did not reach self-consistency. VASP's last run ended with a residual of 24.6 in the density, where under 0.02 is needed."]}, "run_times": {"this_calculation": ["VASP, HLE17 ground state and band-edge search, with its SCF unconverged (40 atoms, 16 k-points): 2.7 h on 16 vCPUs (AMD EPYC)."]}}